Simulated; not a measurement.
{"formula": "CaPd6In6", "space_group": "Immm", "property": "Bader charges", "method": {"name": "r²SCAN, with Bader's analysis of the density", "program": "our DFT code", "known_error": "In our tests on over 100 crystals, our DFT code's and VASP's mean charges of an element differed by 0.01 e in the median, and by about 0.3 e at most, in perchlorates, where our DFT code's match a calculation with all the electrons."}, "notes": ["Sites are numbered by element in the order of the structure's list, and are given only where an element's atoms differ by 0.05 e or more.", "A Bader charge is not an oxidation state: in a salt it's usually smaller, and in an alloy it also counts how the atoms share the space.", "Our own script averages the atoms' charges, and gives any maximum of the density on a bond between two like atoms of a non-metal or metalloid to those atoms.", "Electrons between the atoms, as in an electride, count as an atom's unless the density has a maximum there."], "values": {"mean_charges_e": {"Ca": 1.39, "Pd": -0.59, "In": 0.36}, "charges_of_unlike_sites_e": {"In1": 0.28, "In2": 0.43, "In3": 0.37}, "mean_basin_volumes_Å3": {"Ca": 14.2, "Pd": 19.2, "In": 19.9}}, "structure": {"cell": {"a": 5.63, "b": 9.072, "c": 9.733}, "sites": [["Ca", "2a", 0, 0, 0], ["Pd", "4h", 0, 0.2596, 0.5], ["Pd", "8k", 0.25, 0.25, 0.25], ["In", "4g", 0, 0.3375, 0], ["In", "4i", 0, 0, 0.3407], ["In", "4j", 0.5, 0, 0.1767]], "relaxed_in": "r²SCAN", "starting_structure": "a calculated one from the Alexandria database"}, "ground_state": {"method": "r²SCAN", "program": "our DFT code", "energy_above_hull_meV_per_atom": 40, "magnetic_order": "none"}, "run_times": {"this_property": ["Our DFT code, r²SCAN single point with Bader charges (13 atoms, 360 k-points): 21 s on 16 vCPUs (AMD EPYC)."]}}